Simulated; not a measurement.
{"formula": "Zn(N3)2", "space_group": "C2", "property": "surface energy and band edges", "of": {"face": "(2 0 -1)", "termination": "half a plane of N, with N at 0.96 Å beneath it as cut"}, "method": {"name": "r²SCAN on a slab, with HSE06 for the band edges that are marked so", "program": "dft", "known_error": "In our tests on ten faces, ionisation energies were on average 0.4 eV off in HSE06 and 0.8 in r²SCAN, and up to 1.1 and 1.7 too low (MgO), and seven faces' affinities 0.3 and 0.4 eV off on average, and up to 0.9 and 1.2; the surface energy is untested."}, "notes": ["The band edges are the crystal's own, and leave out the face's states in the gap.", "The cut leaves half of one plane on each side, and a face that ends in a whole plane can have very different values.", "The cut breaks 2.6 Zn–N (2.00 Å) bonds per nm², for the two new faces together.", "The slab is bare and stoichiometric. A learned potential (PET-OMat) chose its cut and starting positions, from which r²SCAN relaxed it, with its middle held. A reconstruction may have been missed.", "The remaining notes are on the crystal's structure and ground state.", "r²SCAN makes azides too stable beside N₂. So an azide can seem stable though the real one would release energy by giving off N₂.", "The gap in r²SCAN is typically 20 to 30% too narrow, by our tests."], "caution": "Some of these results are doubtful; see the notes after them.", "structure": {"cell": {"a": 10.97, "b": 5.635, "c": 7.185, "beta": 117.37}, "sites": [["Zn", "4c", 0.1412, 0, 0.931], ["N", "2a", 0, 0.4399, 0], ["N", "2a", 0, 0.641, 0], ["N", "2a", 0, 0.8579, 0], ["N", "2b", 0, 0.1806, 0.5], ["N", "4c", 0.0848, 0.1899, 0.6738], ["N", "4c", 0.1555, 0.6727, 0.4965], ["N", "4c", 0.1875, 0.6871, 0.6706], ["N", "4c", 0.2191, 0.7072, 0.856]], "relaxed_in": "r²SCAN", "starting_structure": "a calculated one from the Materials Cloud three-dimensional crystals database, as copied in the data set Massive Atomic Diversity", "slab": {"atoms": 84, "thickness_A": 15.6, "surface_cell": {"a": 5.63, "b": 13.49, "gamma": 90.0}}}, "values": {"surface_energy_J_per_m2": 0.32, "ionisation_energy_eV": 6.73, "electron_affinity_eV": 2.76, "ionisation_energy_hse06_eV": 7.26, "electron_affinity_hse06_eV": 2.27, "gap_at_face_eV": 2.87, "filled_surface_states_above_valence_top_eV": 0.77, "empty_surface_states_below_conduction_bottom_eV": 0.33, "tensile_surface_stress_averaged_over_directions_N_per_m": 0.0, "outer_atoms_move_out_from_slab_middle_A": {"N": 0.03}}, "ground_state": {"method": "r²SCAN", "program": "dft", "energy_above_hull_meV_per_atom": 415, "magnetic_order": "none"}, "notes_on_the_results": {"notes": ["Relaxing moves Zn atoms by up to 1.2 Å, so the values are of a face that has rearranged, and may no longer end as it was cut.", "The gap at the face isn't converged with thickness: a thinner slab's is at most 2.52 eV.", "Another cut of this face gives 0.27 J/m², as the mean of its two sides.", "Another cut of this face, which the learned potential puts about as low or lower, wasn't calculated to the end or failed a check."]}, "run_times": {"this_property": ["The learned potential PET-OMat, first guess at the structure, which DFT may not use (14 atoms): 9 s on 4 vCPUs (AMD EPYC).", "The learned potential PET-OMat, screening and relaxations of candidate slabs, 4 runs (at most 128 atoms): from 3.4 min (1 face) to 19 min (12 faces) on 16 vCPUs (AMD EPYC), summing to 34 min.", "r²SCAN single point, 15 runs: from 10 s (56 atoms, 8 k-points, cell with vacuum) to 2.8 min (70 atoms, 72 k-points, cell with vacuum) on 16 vCPUs (AMD EPYC), summing to 12 min.", "r²SCAN single point, 11 runs: from 11 s (28 atoms, 30 k-points) to 2.2 min (14 atoms, 1,008 k-points) on 4 vCPUs, summing to 6.6 min.", "r²SCAN relaxation in a fixed cell, 2 runs (cell with vacuum): 85 s (42 atoms, 9 k-points, 15 steps) and 94 s (56 atoms, 6 k-points, 11 steps) on 4 vCPUs.", "r²SCAN relaxation in a fixed cell, 4 runs (cell with vacuum): from 39 s (70 atoms, 9 k-points, 9 steps) to 50 s (84 atoms, 6 k-points, 7 steps) on 16 vCPUs (AMD EPYC), summing to 3.1 min.", "r²SCAN single point with band energies, 3 runs (cell with vacuum): from 50 s (84 atoms, 6 k-points, bands at 17 k-points) to 83 s (84 atoms, 8 k-points, bands at 18 k-points) on 16 vCPUs (AMD EPYC), summing to 3.1 min.", "r²SCAN single point with band energies, 2 runs (14 atoms, bands at 1 k-point): 7 s (30 k-points) and 7 s (36 k-points) on 4 vCPUs (AMD EPYC).", "HSE06 single point with band energies (14 atoms, 30 k-points, bands at 2 k-points): 15 s on 16 vCPUs (AMD EPYC).", "HSE06 single point, 3 runs (cell with vacuum): from 56 s (42 atoms, 6 k-points) to 58 s (56 atoms, 3 k-points) on 16 vCPUs (AMD EPYC), summing to 2.9 min.", "Together these used 15 vCPU-hours.", "These runs were for 8 cuts of its faces together."]}}